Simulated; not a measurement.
{"series": "A molecule breaks one of a surface atom's bonds (the etchant: HF; the surface: Ge(111), with one H on each top Ge atom; the site: 1; the bond: to *Ge (a back bond); the atom's end groups: H(OH)₂; the atom's bonds to the solid: 1; the added atom: Ge)", "what_changes": "the proton's relay", "about": "These values are gathered from the members' own records, and the series may have further members that aren't given here. A pair of members is compared in the methods that have both. The methods disagree on it if two put it in opposite orders, each by more than any stated margin, and it's otherwise too close to tell if one is within that margin. Signs are counted likewise. A percentage is null where the mean size is within the margin. Agreement between methods doesn't show that they're right.", "quantities": [{"quantity": "the barrier from the lowest earlier minimum on the surface to the saddle, in eV", "methods_and_checks": ["Plane-wave PAW DFT on slabs in VASP 6.6.1, with no zero-point terms. A learned potential proposed the structures, r²SCAN+rVV10 converged them, and any other method is a single point on those. Where 17 saddles from the same search were set against experiments, mostly for small molecules on silicon and metals, r²SCAN+rVV10's energy from the gas was off by 0.38 eV on average (70% of their mean size), and too low in 16. Against seven measured activation energies of eliminations from silanes, halodisilanes and germanes in the gas, r²SCAN+rVV10 with zero-point terms was off by 0.18 eV on average (8%), and missed our mark on the changes between like reactions (0.28 eV off, or about 100% of their mean size). On those molecules ωB97M-V (7%) and CCSD(T) (5%) met our marks. The highest step of one atom's removal didn't predict the measured activation energies of eight whole etches of Si and SiO₂, and missed our mark. Three of those, all by halogens or their atoms, had a stage for which no path to a stable product was found, and the other five were off by 0.8 eV on average (about 80%). These checks, and any counts of repeated searches, are from calculations in our DFT code, another code. The quickest 26 of 28 steps that were searched afresh in both codes had the same sort of outcome, though in one a search found only a part of the path. Their r²SCAN+rVV10 barriers and other energies differed by a mean 0.018 eV (under 2%), and by at most 0.05 eV but for two reaction energies (0.13 and 0.28 eV), whose searches probably found different products. The other 2 weren't compared. RPBE has no dispersion term, so can put a state that dispersion binds, as it does a large adsorbed molecule, far too high. The methods' agreement is therefore also counted without it. A value “on a cluster” is a hybrid's on the slab, corrected to the named method on a cluster that is cut from it, and so isn't independent of that hybrid's."], "members": [{"member": "H₂O", "r²SCAN+rVV10": 1.72, "HSE06-D3(BJ)": 1.8, "rev-vdW-DF2": 1.61, "RPBE": 1.66, "ωB97M-V on a cluster": 1.8}, {"member": "none", "r²SCAN+rVV10": 1.85, "HSE06-D3(BJ)": 2.03, "rev-vdW-DF2": 1.77, "RPBE": 1.84, "ωB97M-V on a cluster": 2.07}], "agreement": {"margin": 0.03, "all methods but RPBE and ωB97M-V on a cluster": {"on_each_member's_sign": {"agree": 2, "disagree": 0}, "on_each_pair's_order": {"agree": 1, "disagree": 0}}, "all methods": {"on_each_member's_sign": {"agree": 2, "disagree": 0}, "on_each_pair's_order": {"agree": 1, "disagree": 0}}, "HSE06-D3(BJ) against r²SCAN+rVV10": {"on_each_member's_sign": {"agree": 2, "disagree": 0}, "on_each_pair's_order": {"agree": 1, "disagree": 0}, "mean_difference": 0.13, "mean_absolute_difference_as_percent_of_the_mean_size": 7.3, "mean_absolute_difference_in_changes_between_members_as_percent_of_their_mean_size": 76.9}, "rev-vdW-DF2 against r²SCAN+rVV10": {"on_each_member's_sign": {"agree": 2, "disagree": 0}, "on_each_pair's_order": {"agree": 1, "disagree": 0}, "mean_difference": -0.095, "mean_absolute_difference_as_percent_of_the_mean_size": 5.3, "mean_absolute_difference_in_changes_between_members_as_percent_of_their_mean_size": 23.1}, "RPBE against r²SCAN+rVV10": {"on_each_member's_sign": {"agree": 2, "disagree": 0}, "on_each_pair's_order": {"agree": 1, "disagree": 0}, "mean_difference": -0.035, "mean_absolute_difference_as_percent_of_the_mean_size": 2.0, "mean_absolute_difference_in_changes_between_members_as_percent_of_their_mean_size": 38.5}, "ωB97M-V on a cluster against r²SCAN+rVV10": {"on_each_member's_sign": {"agree": 2, "disagree": 0}, "on_each_pair's_order": {"agree": 1, "disagree": 0}, "mean_difference": 0.15, "mean_absolute_difference_as_percent_of_the_mean_size": 8.4, "mean_absolute_difference_in_changes_between_members_as_percent_of_their_mean_size": 107.7}}}, {"quantity": "the largest rise on the whole way from the reactants to the products, any desorption included, in eV", "methods_and_checks": ["Plane-wave PAW DFT on slabs in VASP 6.6.1, with no zero-point terms. A learned potential proposed the structures, r²SCAN+rVV10 converged them, and any other method is a single point on those. Where 17 saddles from the same search were set against experiments, mostly for small molecules on silicon and metals, r²SCAN+rVV10's energy from the gas was off by 0.38 eV on average (70% of their mean size), and too low in 16. Against seven measured activation energies of eliminations from silanes, halodisilanes and germanes in the gas, r²SCAN+rVV10 with zero-point terms was off by 0.18 eV on average (8%), and missed our mark on the changes between like reactions (0.28 eV off, or about 100% of their mean size). On those molecules ωB97M-V (7%) and CCSD(T) (5%) met our marks. The highest step of one atom's removal didn't predict the measured activation energies of eight whole etches of Si and SiO₂, and missed our mark. Three of those, all by halogens or their atoms, had a stage for which no path to a stable product was found, and the other five were off by 0.8 eV on average (about 80%). These checks, and any counts of repeated searches, are from calculations in our DFT code, another code. The quickest 26 of 28 steps that were searched afresh in both codes had the same sort of outcome, though in one a search found only a part of the path. Their r²SCAN+rVV10 barriers and other energies differed by a mean 0.018 eV (under 2%), and by at most 0.05 eV but for two reaction energies (0.13 and 0.28 eV), whose searches probably found different products. The other 2 weren't compared. RPBE has no dispersion term, so can put a state that dispersion binds, as it does a large adsorbed molecule, far too high. The methods' agreement is therefore also counted without it. A value “on a cluster” is a hybrid's on the slab, corrected to the named method on a cluster that is cut from it, and so isn't independent of that hybrid's."], "members": [{"member": "H₂O", "r²SCAN+rVV10": 1.72, "HSE06-D3(BJ)": 1.8, "rev-vdW-DF2": 1.61, "RPBE": 1.66, "ωB97M-V on a cluster": 1.8}, {"member": "none", "r²SCAN+rVV10": 1.85, "HSE06-D3(BJ)": 2.03, "rev-vdW-DF2": 1.77, "RPBE": 1.84, "ωB97M-V on a cluster": 2.07}], "agreement": {"margin": 0.03, "all methods but RPBE and ωB97M-V on a cluster": {"on_each_member's_sign": {"agree": 2, "disagree": 0}, "on_each_pair's_order": {"agree": 1, "disagree": 0}}, "all methods": {"on_each_member's_sign": {"agree": 2, "disagree": 0}, "on_each_pair's_order": {"agree": 1, "disagree": 0}}, "HSE06-D3(BJ) against r²SCAN+rVV10": {"on_each_member's_sign": {"agree": 2, "disagree": 0}, "on_each_pair's_order": {"agree": 1, "disagree": 0}, "mean_difference": 0.13, "mean_absolute_difference_as_percent_of_the_mean_size": 7.3, "mean_absolute_difference_in_changes_between_members_as_percent_of_their_mean_size": 76.9}, "rev-vdW-DF2 against r²SCAN+rVV10": {"on_each_member's_sign": {"agree": 2, "disagree": 0}, "on_each_pair's_order": {"agree": 1, "disagree": 0}, "mean_difference": -0.095, "mean_absolute_difference_as_percent_of_the_mean_size": 5.3, "mean_absolute_difference_in_changes_between_members_as_percent_of_their_mean_size": 23.1}, "RPBE against r²SCAN+rVV10": {"on_each_member's_sign": {"agree": 2, "disagree": 0}, "on_each_pair's_order": {"agree": 1, "disagree": 0}, "mean_difference": -0.035, "mean_absolute_difference_as_percent_of_the_mean_size": 2.0, "mean_absolute_difference_in_changes_between_members_as_percent_of_their_mean_size": 38.5}, "ωB97M-V on a cluster against r²SCAN+rVV10": {"on_each_member's_sign": {"agree": 2, "disagree": 0}, "on_each_pair's_order": {"agree": 1, "disagree": 0}, "mean_difference": 0.15, "mean_absolute_difference_as_percent_of_the_mean_size": 8.4, "mean_absolute_difference_in_changes_between_members_as_percent_of_their_mean_size": 107.7}}}, {"quantity": "the saddle's energy from the gas, in eV", "methods_and_checks": ["Plane-wave PAW DFT on slabs in VASP 6.6.1, with no zero-point terms. A learned potential proposed the structures, r²SCAN+rVV10 converged them, and any other method is a single point on those. Where 17 saddles from the same search were set against experiments, mostly for small molecules on silicon and metals, r²SCAN+rVV10's energy from the gas was off by 0.38 eV on average (70% of their mean size), and too low in 16. Against seven measured activation energies of eliminations from silanes, halodisilanes and germanes in the gas, r²SCAN+rVV10 with zero-point terms was off by 0.18 eV on average (8%), and missed our mark on the changes between like reactions (0.28 eV off, or about 100% of their mean size). On those molecules ωB97M-V (7%) and CCSD(T) (5%) met our marks. The highest step of one atom's removal didn't predict the measured activation energies of eight whole etches of Si and SiO₂, and missed our mark. Three of those, all by halogens or their atoms, had a stage for which no path to a stable product was found, and the other five were off by 0.8 eV on average (about 80%). These checks, and any counts of repeated searches, are from calculations in our DFT code, another code. The quickest 26 of 28 steps that were searched afresh in both codes had the same sort of outcome, though in one a search found only a part of the path. Their r²SCAN+rVV10 barriers and other energies differed by a mean 0.018 eV (under 2%), and by at most 0.05 eV but for two reaction energies (0.13 and 0.28 eV), whose searches probably found different products. The other 2 weren't compared. RPBE has no dispersion term, so can put a state that dispersion binds, as it does a large adsorbed molecule, far too high. The methods' agreement is therefore also counted without it. A value “on a cluster” is a hybrid's on the slab, corrected to the named method on a cluster that is cut from it, and so isn't independent of that hybrid's."], "members": [{"member": "H₂O", "r²SCAN+rVV10": 0.51, "HSE06-D3(BJ)": 0.69, "rev-vdW-DF2": 0.49, "RPBE": 1.04, "ωB97M-V on a cluster": 0.78}, {"member": "none", "r²SCAN+rVV10": 1.27, "HSE06-D3(BJ)": 1.53, "rev-vdW-DF2": 1.26, "RPBE": 1.59, "ωB97M-V on a cluster": 1.61}], "agreement": {"margin": 0.03, "all methods but RPBE and ωB97M-V on a cluster": {"on_each_member's_sign": {"agree": 2, "disagree": 0}, "on_each_pair's_order": {"agree": 1, "disagree": 0}}, "all methods": {"on_each_member's_sign": {"agree": 2, "disagree": 0}, "on_each_pair's_order": {"agree": 1, "disagree": 0}}, "HSE06-D3(BJ) against r²SCAN+rVV10": {"on_each_member's_sign": {"agree": 2, "disagree": 0}, "on_each_pair's_order": {"agree": 1, "disagree": 0}, "mean_difference": 0.22, "mean_absolute_difference_as_percent_of_the_mean_size": 24.7, "mean_absolute_difference_in_changes_between_members_as_percent_of_their_mean_size": 10.5}, "rev-vdW-DF2 against r²SCAN+rVV10": {"on_each_member's_sign": {"agree": 2, "disagree": 0}, "on_each_pair's_order": {"agree": 1, "disagree": 0}, "mean_difference": -0.015, "mean_absolute_difference_as_percent_of_the_mean_size": 1.7, "mean_absolute_difference_in_changes_between_members_as_percent_of_their_mean_size": 1.3}, "RPBE against r²SCAN+rVV10": {"on_each_member's_sign": {"agree": 2, "disagree": 0}, "on_each_pair's_order": {"agree": 1, "disagree": 0}, "mean_difference": 0.425, "mean_absolute_difference_as_percent_of_the_mean_size": 47.8, "mean_absolute_difference_in_changes_between_members_as_percent_of_their_mean_size": 27.6}, "ωB97M-V on a cluster against r²SCAN+rVV10": {"on_each_member's_sign": {"agree": 2, "disagree": 0}, "on_each_pair's_order": {"agree": 1, "disagree": 0}, "mean_difference": 0.305, "mean_absolute_difference_as_percent_of_the_mean_size": 34.3, "mean_absolute_difference_in_changes_between_members_as_percent_of_their_mean_size": 9.2}}}, {"quantity": "the adsorption energy, in eV", "methods_and_checks": ["Plane-wave PAW DFT on slabs in VASP 6.6.1, with no zero-point terms. A learned potential proposed the structures, r²SCAN+rVV10 converged them, and any other method is a single point on those. Where 17 saddles from the same search were set against experiments, mostly for small molecules on silicon and metals, r²SCAN+rVV10's energy from the gas was off by 0.38 eV on average (70% of their mean size), and too low in 16. Against seven measured activation energies of eliminations from silanes, halodisilanes and germanes in the gas, r²SCAN+rVV10 with zero-point terms was off by 0.18 eV on average (8%), and missed our mark on the changes between like reactions (0.28 eV off, or about 100% of their mean size). On those molecules ωB97M-V (7%) and CCSD(T) (5%) met our marks. The highest step of one atom's removal didn't predict the measured activation energies of eight whole etches of Si and SiO₂, and missed our mark. Three of those, all by halogens or their atoms, had a stage for which no path to a stable product was found, and the other five were off by 0.8 eV on average (about 80%). These checks, and any counts of repeated searches, are from calculations in our DFT code, another code. The quickest 26 of 28 steps that were searched afresh in both codes had the same sort of outcome, though in one a search found only a part of the path. Their r²SCAN+rVV10 barriers and other energies differed by a mean 0.018 eV (under 2%), and by at most 0.05 eV but for two reaction energies (0.13 and 0.28 eV), whose searches probably found different products. The other 2 weren't compared. RPBE has no dispersion term, so can put a state that dispersion binds, as it does a large adsorbed molecule, far too high. The methods' agreement is therefore also counted without it. A value “on a cluster” is a hybrid's on the slab, corrected to the named method on a cluster that is cut from it, and so isn't independent of that hybrid's."], "members": [{"member": "H₂O", "r²SCAN+rVV10": -1.21, "HSE06-D3(BJ)": -1.1, "rev-vdW-DF2": -1.12, "RPBE": -0.62, "ωB97M-V on a cluster": -1.02}, {"member": "none", "r²SCAN+rVV10": -0.58, "HSE06-D3(BJ)": -0.5, "rev-vdW-DF2": -0.51, "RPBE": -0.25, "ωB97M-V on a cluster": -0.46}], "agreement": {"margin": 0.03, "all methods but RPBE and ωB97M-V on a cluster": {"on_each_member's_sign": {"agree": 2, "disagree": 0}, "on_each_pair's_order": {"agree": 1, "disagree": 0}}, "all methods": {"on_each_member's_sign": {"agree": 2, "disagree": 0}, "on_each_pair's_order": {"agree": 1, "disagree": 0}}, "HSE06-D3(BJ) against r²SCAN+rVV10": {"on_each_member's_sign": {"agree": 2, "disagree": 0}, "on_each_pair's_order": {"agree": 1, "disagree": 0}, "mean_difference": 0.095, "mean_absolute_difference_as_percent_of_the_mean_size": 10.6, "mean_absolute_difference_in_changes_between_members_as_percent_of_their_mean_size": 4.8}, "rev-vdW-DF2 against r²SCAN+rVV10": {"on_each_member's_sign": {"agree": 2, "disagree": 0}, "on_each_pair's_order": {"agree": 1, "disagree": 0}, "mean_difference": 0.08, "mean_absolute_difference_as_percent_of_the_mean_size": 8.9, "mean_absolute_difference_in_changes_between_members_as_percent_of_their_mean_size": 3.2}, "RPBE against r²SCAN+rVV10": {"on_each_member's_sign": {"agree": 2, "disagree": 0}, "on_each_pair's_order": {"agree": 1, "disagree": 0}, "mean_difference": 0.46, "mean_absolute_difference_as_percent_of_the_mean_size": 51.4, "mean_absolute_difference_in_changes_between_members_as_percent_of_their_mean_size": 41.3}, "ωB97M-V on a cluster against r²SCAN+rVV10": {"on_each_member's_sign": {"agree": 2, "disagree": 0}, "on_each_pair's_order": {"agree": 1, "disagree": 0}, "mean_difference": 0.155, "mean_absolute_difference_as_percent_of_the_mean_size": 17.3, "mean_absolute_difference_in_changes_between_members_as_percent_of_their_mean_size": 11.1}}}, {"quantity": "the reaction energy, in eV", "methods_and_checks": ["Plane-wave PAW DFT on slabs in VASP 6.6.1, with no zero-point terms. A learned potential proposed the structures, r²SCAN+rVV10 converged them, and any other method is a single point on those. Where 17 saddles from the same search were set against experiments, mostly for small molecules on silicon and metals, r²SCAN+rVV10's energy from the gas was off by 0.38 eV on average (70% of their mean size), and too low in 16. Against seven measured activation energies of eliminations from silanes, halodisilanes and germanes in the gas, r²SCAN+rVV10 with zero-point terms was off by 0.18 eV on average (8%), and missed our mark on the changes between like reactions (0.28 eV off, or about 100% of their mean size). On those molecules ωB97M-V (7%) and CCSD(T) (5%) met our marks. The highest step of one atom's removal didn't predict the measured activation energies of eight whole etches of Si and SiO₂, and missed our mark. Three of those, all by halogens or their atoms, had a stage for which no path to a stable product was found, and the other five were off by 0.8 eV on average (about 80%). These checks, and any counts of repeated searches, are from calculations in our DFT code, another code. The quickest 26 of 28 steps that were searched afresh in both codes had the same sort of outcome, though in one a search found only a part of the path. Their r²SCAN+rVV10 barriers and other energies differed by a mean 0.018 eV (under 2%), and by at most 0.05 eV but for two reaction energies (0.13 and 0.28 eV), whose searches probably found different products. The other 2 weren't compared. RPBE has no dispersion term, so can put a state that dispersion binds, as it does a large adsorbed molecule, far too high. The methods' agreement is therefore also counted without it. A value “on a cluster” is a hybrid's on the slab, corrected to the named method on a cluster that is cut from it, and so isn't independent of that hybrid's. A relay comes back unchanged, so it can't change this energy. Any differences here only show which forms of the surface and the product each case's search found."], "members": [{"member": "H₂O", "r²SCAN+rVV10": -0.09, "HSE06-D3(BJ)": 0.11, "rev-vdW-DF2": 0.0, "RPBE": -0.37, "ωB97M-V on a cluster": -0.05}, {"member": "none", "r²SCAN+rVV10": -0.09, "HSE06-D3(BJ)": 0.12, "rev-vdW-DF2": -0.01, "RPBE": -0.39, "ωB97M-V on a cluster": -0.04}], "agreement": {"margin": 0.03, "all methods but RPBE and ωB97M-V on a cluster": {"on_each_member's_sign": {"agree": 0, "disagree": 2}, "on_each_pair's_order": {"agree": 0, "disagree": 0, "too_close_to_tell": 1}}, "all methods": {"on_each_member's_sign": {"agree": 0, "disagree": 2}, "on_each_pair's_order": {"agree": 0, "disagree": 0, "too_close_to_tell": 1}}, "HSE06-D3(BJ) against r²SCAN+rVV10": {"on_each_member's_sign": {"agree": 0, "disagree": 2}, "on_each_pair's_order": {"agree": 0, "disagree": 0, "too_close_to_tell": 1}, "mean_difference": 0.205, "mean_absolute_difference_as_percent_of_the_mean_size": 227.8, "mean_absolute_difference_in_changes_between_members_as_percent_of_their_mean_size": null}, "rev-vdW-DF2 against r²SCAN+rVV10": {"on_each_member's_sign": {"agree": 0, "disagree": 0, "too_close_to_tell": 2}, "on_each_pair's_order": {"agree": 0, "disagree": 0, "too_close_to_tell": 1}, "mean_difference": 0.085, "mean_absolute_difference_as_percent_of_the_mean_size": 94.4, "mean_absolute_difference_in_changes_between_members_as_percent_of_their_mean_size": null}, "RPBE against r²SCAN+rVV10": {"on_each_member's_sign": {"agree": 2, "disagree": 0}, "on_each_pair's_order": {"agree": 0, "disagree": 0, "too_close_to_tell": 1}, "mean_difference": -0.29, "mean_absolute_difference_as_percent_of_the_mean_size": 322.2, "mean_absolute_difference_in_changes_between_members_as_percent_of_their_mean_size": null}, "ωB97M-V on a cluster against r²SCAN+rVV10": {"on_each_member's_sign": {"agree": 2, "disagree": 0}, "on_each_pair's_order": {"agree": 0, "disagree": 0, "too_close_to_tell": 1}, "mean_difference": 0.045, "mean_absolute_difference_as_percent_of_the_mean_size": 50.0, "mean_absolute_difference_in_changes_between_members_as_percent_of_their_mean_size": null}}}]}